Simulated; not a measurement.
{"material": "amorphous SiO₂/largely crystalline HfO₂ with an oxide layer of 75% Pa and 25% Eu", "family": "dipole layers between amorphous silica and largely crystalline hafnia", "design": {"dopant": "Pa", "codopant": "Eu", "share": 25}, "added_cations_1e14_per_cm2": {"Eu": 1.81, "Pa": 5.44}, "method": "Learned potentials made this structure. NEP89 quenched the two films, and PET-MAD relaxed them, and then, with every mass set to 25 u, melted the middle of the stack at 5000 K, held it at 3200 K for 4.5 ps, cooled it to 1400 K in 9 ps and then to 100 K, and relaxed it. r²SCAN in VASP at 420 eV (PAW, Γ point, dipole correction) then relaxed it for up to 12 steps, towards 0.12 eV/Å. Atoms tagged 0 stayed where the potentials put them, and those tagged 2 moved as one body. A threshold shift is the vacuum step of a blank, which is the same stack with a layer of HfO₂, less this stack's. The learned potential is poor for open 4f shells, so it melted Y in place of Eu, and only the DFT relaxation tells the two apart. There Eu is trivalent, with its 4f electrons held in the core, so their levels are left out of the gap. Our DFT code has no PAW file of Eu, Gd or Yb with 4f in the core, so VASP calculated these cells. The undoped ones are our DFT code's.", "check_against_measurements": "This method missed its check: for six elements, differences between mean shifts were 0.32 V off, where 0.25 was allowed and predicting no change gives 0.44. That supports a large change's direction, and not its size. The other quantities are unchecked. No measured shift was compared for Eu. No measured shift was compared for Pa.", "limits": "There is no silicon channel, gate metal or fixed charge, and the layer was put at the interface by hand. The potentials have no explicit long-range electrostatics. PET-MAD's energies favour large dipoles more than r²SCAN's do, so it probably exaggerates differences between layers. The slab's free faces can set its gap. The melt's height is fixed by an assumed volume for each oxide, which the added thickness mostly repeats.", "note": "This is one small glass. Its step scatters from glass to glass by 0.6 to 1.2 V, depending on the layer, so only the mean of many is a prediction. A state's shares are of its weight inside VASP's PAW spheres, and another division would give other shares.", "zero_of_the_shifts": "The blank only adds HfO₂ to HfO₂, which should shift nothing, yet its vacuum step lies 0.26 ± 0.05 V from that of the stack with no layer, for an unknown cause. So the zero of these shifts is unsure by about that much, and those from the blank were mostly more negative than the measured ones.", "threshold_shift_of_all_cells_V": {"mean": -0.34, "standard_error": 0.055, "cells": 128, "mean_from_the_stack_with_no_layer": -0.075}, "r2SCAN": {"vacuum_step_hafnia_less_silica_eV": -0.842, "slab_gap_eV": 2.598, "highest_filled_state_shares": {"Si": 0.0, "O": 0.94, "Hf": 0.05, "Pa": 0.01, "Eu": 0.0}, "lowest_empty_state_shares": {"Si": 0.0, "O": 0.02, "Hf": 0.0, "Pa": 0.98, "Eu": 0.0}, "threshold_shift_V": -0.009, "largest_force_left_eV_per_angstrom": 0.396, "dopants": {"Eu": {"effective_coordination_number": 5.44, "oxygen_bond_angstrom": 2.318, "share_of_its_oxygens_on_Si": 0.5, "share_of_its_oxygens_on_Hf": 0.5}, "Pa": {"effective_coordination_number": 5.08, "oxygen_bond_angstrom": 2.163, "share_of_its_oxygens_on_Si": 0.33, "share_of_its_oxygens_on_Hf": 0.52}}, "Si_O_Si_bridges": 39, "oxygens_on_one_Si": 19, "O_O_bonds": 0}, "structure_from_the_learned_potentials": {"cell_angstrom": [10.5, 10.5, 30.0], "elements": "Si O Si O O O O O O Si O O O O Si Si O Si O Si O O O O Si O Si Si O O Si O O Si Si Si O O O Si O Si O O O Si Si Si Si O O O O O O O O O O O Si Si O O Si O O Si O O O O O O O Hf Hf O O Hf O O O Hf O O Hf O Hf O O Hf O Hf O O Hf Hf O O Hf O O Hf O O O O Hf Hf Hf O O O O O Hf O Hf O O O O O O O O Hf Hf O O O Hf Hf Hf O O O O O O Hf Hf O O Pa O O Pa O O O O O Pa O Pa O Eu O Pa O O Pa Eu O O O O O", "tags": "00010100001101010001111001111001111101100101001000011001000111011110001111212111112121212121211111221211212122221112212222211211122122121222122211111111111111111111111111", "positions_angstrom": [[9.522, 5.212, 6.618], [1.116, 10.161, 7.828], [8.882, 2.516, 6.611], [3.191, 3.104, 13.873], [2.77, 6.05, 5.785], [7.425, 5.879, 11.71], [8.828, 3.955, 5.834], [6.67, 3.954, 9.184], [2.35, 8.626, 5.903], [1.227, 9.735, 6.239], [5.11, 4.386, 15.992], [2.96, 5.584, 16.299], [7.623, 1.512, 6.344], [4.605, 8.228, 10.304], [9.323, 7.994, 6.557], [2.655, 5.135, 9.3], [2.025, 3.406, 5.523], [4.542, 7.228, 9.068], [2.175, 1.933, 7.574], [3.314, 0.156, 11.216], [1.64, 3.472, 17.43], [0.626, 1.479, 9.847], [0.066, 5.988, 16.039], [5.944, 7.46, 8.25], [6.15, 8.318, 6.87], [0.467, 8.028, 13.099], [4.858, 5.057, 19.886], [0.227, 7.354, 9.442], [2.916, 0.339, 9.635], [8.635, 5.38, 7.985], [1.447, 2.0, 6.116], [6.963, 9.376, 10.496], [4.893, 10.449, 11.505], [4.502, 0.654, 15.885], [8.969, 5.708, 11.285], [10.342, 1.024, 11.208], [1.71, 0.561, 5.395], [5.052, 6.534, 17.81], [5.904, 8.111, 12.612], [3.375, 7.465, 6.354], [9.518, 6.581, 5.775], [6.186, 2.494, 9.775], [7.717, 8.217, 6.45], [4.104, 5.806, 9.686], [3.365, 7.484, 7.979], [2.111, 4.739, 6.499], [1.088, 8.941, 11.941], [8.258, 4.146, 8.961], [6.875, 0.624, 7.51], [3.033, 4.495, 7.794], [9.944, 7.774, 8.064], [4.974, 2.746, 10.746], [0.581, 0.008, 12.278], [5.924, 9.937, 6.962], [8.842, 2.826, 8.209], [7.366, 1.605, 10.512], [4.935, 7.755, 5.898], [0.576, 4.932, 6.997], [10.242, 9.147, 5.869], [0.846, 8.546, 10.368], [7.86, 0.103, 9.993], [4.56, 5.9, 16.437], [5.98, 1.523, 8.502], [9.51, 6.889, 10.397], [5.613, 9.003, 11.309], [8.992, 4.316, 10.399], [7.366, 7.15, 18.704], [1.67, 0.915, 8.726], [10.326, 1.927, 6.239], [8.086, 10.448, 8.355], [2.357, 4.085, 10.48], [1.374, 6.196, 9.27], [3.553, 4.45, 19.126], [7.87, 5.547, 14.415], [1.382, 4.806, 24.6], [1.467, 0.046, 19.429], [8.388, 6.251, 23.07], [7.836, 4.272, 17.341], [8.504, 9.131, 20.724], [10.213, 7.89, 20.466], [4.961, 1.255, 20.939], [8.329, 1.329, 20.731], [6.631, 2.415, 22.594], [8.619, 0.101, 19.132], [1.376, 2.362, 24.537], [8.534, 2.72, 15.16], [3.131, 3.658, 24.176], [1.376, 6.565, 20.941], [6.632, 3.665, 24.18], [1.389, 3.842, 20.481], [4.886, 10.056, 24.597], [2.923, 3.61, 15.784], [10.129, 7.658, 22.579], [3.086, 7.933, 20.417], [10.424, 1.456, 18.93], [1.409, 9.1, 20.85], [3.584, 3.461, 11.913], [4.816, 0.098, 19.165], [6.636, 10.385, 22.783], [8.388, 10.063, 24.594], [6.585, 2.778, 20.513], [3.136, 5.129, 22.785], [0.462, 0.679, 15.931], [6.857, 8.079, 20.419], [10.132, 10.384, 22.773], [1.374, 1.332, 21.003], [3.13, 2.408, 22.589], [10.074, 6.594, 18.901], [4.886, 0.999, 23.074], [10.136, 8.912, 24.163], [1.383, 0.996, 23.062], [10.124, 2.412, 22.583], [10.264, 9.424, 18.931], [3.095, 9.448, 18.994], [3.09, 1.405, 19.073], [8.384, 2.37, 24.546], [4.886, 6.247, 23.073], [2.673, 9.325, 11.956], [3.137, 8.91, 24.167], [6.646, 7.663, 22.588], [3.139, 7.656, 22.584], [3.138, 10.381, 22.776], [4.88, 4.808, 24.605], [5.994, 1.233, 15.405], [4.98, 8.972, 20.501], [1.385, 7.615, 24.532], [4.842, 3.828, 21.054], [10.159, 2.811, 20.452], [8.351, 5.36, 19.122], [8.395, 7.619, 24.545], [6.635, 5.135, 22.791], [5.207, 6.937, 15.323], [8.383, 1.003, 23.068], [1.385, 6.242, 23.066], [3.102, 2.758, 20.51], [4.878, 2.365, 24.55], [8.329, 1.306, 17.443], [4.891, 7.616, 24.543], [8.385, 4.813, 24.601], [10.134, 5.129, 22.78], [9.26, 10.454, 10.704], [6.641, 8.913, 24.173], [10.131, 3.659, 24.172], [1.386, 10.056, 24.587], [4.768, 6.435, 20.753], [10.269, 2.355, 16.71], [3.474, 0.139, 14.792], [6.798, 9.683, 18.855], [8.469, 3.548, 13.259], [10.006, 4.052, 18.706], [6.508, 3.663, 13.203], [9.783, 5.345, 12.655], [0.973, 3.05, 15.036], [2.789, 1.492, 11.967], [5.96, 6.042, 13.349], [6.06, 1.942, 18.73], [6.685, 2.762, 16.663], [8.382, 3.842, 20.594], [6.388, 8.181, 16.979], [2.538, 6.979, 18.717], [9.647, 6.952, 14.683], [4.934, 10.084, 17.062], [8.384, 6.532, 20.944], [1.392, 5.35, 18.553], [1.791, 1.158, 14.017], [3.905, 2.038, 16.55], [9.878, 2.207, 12.194], [6.341, 4.646, 19.387], [4.278, 5.291, 12.545], [8.228, 8.032, 15.633]]}, "structure_after_r2SCAN": {"cell_angstrom": [10.5, 10.5, 30.0], "elements": "Si O Si O O O O O O Si O O O O Si Si O Si O Si O O O O Si O Si Si O O Si O O Si Si Si O O O Si O Si O O O Si Si Si Si O O O O O O O O O O O Si Si O O Si O O Si O O O O O O O Hf Hf O O Hf O O O Hf O O Hf O Hf O O Hf O Hf O O Hf Hf O O Hf O O Hf O O O O Hf Hf Hf O O O O O Hf O Hf O O O O O O O O Hf Hf O O O Hf Hf Hf O O O O O O Hf Hf O O Pa O O Pa O O O O O Pa O Pa O Eu O Pa O O Pa Eu O O O O O", "tags": "00010100001101010001111001111001111101100101001000011001000111011110001111212111112121212121211111221211212122221112212222211211122122121222122211111111111111111111111111", "positions_angstrom": [[9.522, 5.212, 6.618], [1.116, 10.161, 7.828], [8.882, 2.516, 6.611], [3.297, 3.149, 13.803], [2.77, 6.05, 5.785], [7.438, 5.907, 11.681], [8.828, 3.955, 5.834], [6.67, 3.954, 9.184], [2.35, 8.626, 5.903], [1.227, 9.735, 6.239], [5.182, 4.644, 15.754], [3.026, 5.809, 16.134], [7.623, 1.512, 6.344], [4.602, 8.247, 10.288], [9.323, 7.994, 6.557], [2.652, 5.14, 9.292], [2.025, 3.406, 5.523], [4.542, 7.228, 9.068], [2.175, 1.933, 7.574], [3.34, 0.217, 11.197], [1.756, 3.692, 17.254], [0.612, 1.482, 9.82], [0.118, 5.908, 15.997], [5.944, 7.46, 8.25], [6.15, 8.318, 6.87], [0.537, 8.01, 13.039], [5.017, 5.528, 19.325], [0.266, 7.39, 9.42], [2.922, 0.34, 9.617], [8.635, 5.38, 7.985], [1.447, 2.0, 6.116], [6.97, 9.387, 10.492], [4.922, 10.498, 11.46], [4.665, 0.851, 15.62], [8.976, 5.777, 11.242], [10.375, 1.004, 11.185], [1.71, 0.561, 5.395], [5.107, 6.538, 17.803], [5.906, 8.126, 12.585], [3.375, 7.465, 6.354], [9.518, 6.581, 5.775], [6.183, 2.494, 9.765], [7.717, 8.217, 6.45], [4.112, 5.8, 9.672], [3.365, 7.484, 7.979], [2.111, 4.739, 6.499], [1.164, 8.957, 11.908], [8.258, 4.146, 8.961], [6.875, 0.624, 7.51], [3.033, 4.495, 7.794], [9.944, 7.774, 8.064], [4.978, 2.763, 10.726], [0.62, 0.01, 12.254], [5.924, 9.937, 6.962], [8.842, 2.826, 8.209], [7.391, 1.634, 10.515], [4.935, 7.755, 5.898], [0.576, 4.932, 6.997], [10.242, 9.147, 5.869], [0.906, 8.578, 10.334], [7.872, 0.106, 9.994], [4.618, 6.094, 16.336], [5.98, 1.523, 8.502], [9.538, 6.951, 10.381], [5.606, 9.03, 11.29], [8.991, 4.344, 10.4], [7.46, 7.435, 18.394], [1.67, 0.915, 8.726], [10.326, 1.927, 6.239], [8.086, 10.448, 8.355], [2.35, 4.107, 10.483], [1.383, 6.213, 9.246], [3.63, 4.767, 18.788], [7.873, 5.632, 14.287], [1.513, 5.184, 24.257], [1.579, 0.416, 19.08], [8.518, 6.629, 22.727], [8.05, 4.375, 17.063], [8.628, 9.46, 20.416], [10.331, 8.271, 20.145], [5.095, 1.638, 20.624], [8.456, 1.68, 20.458], [6.761, 2.793, 22.251], [8.732, 0.446, 18.879], [1.506, 2.741, 24.194], [8.63, 2.889, 14.865], [3.262, 4.036, 23.833], [1.504, 6.918, 20.592], [6.763, 4.043, 23.837], [1.521, 4.209, 20.178], [5.016, 10.435, 24.254], [3.01, 3.808, 15.663], [10.26, 8.036, 22.236], [3.219, 8.314, 20.098], [10.473, 1.809, 18.672], [1.526, 9.464, 20.488], [3.624, 3.524, 11.89], [4.93, 0.435, 18.902], [6.766, 10.763, 22.44], [8.519, 10.441, 24.251], [6.684, 3.164, 20.212], [3.266, 5.507, 22.442], [0.722, 1.041, 16.07], [6.967, 8.41, 20.121], [10.262, 10.762, 22.43], [1.485, 1.689, 20.662], [3.261, 2.786, 22.246], [10.187, 6.924, 18.632], [5.016, 1.378, 22.731], [10.266, 9.29, 23.82], [1.514, 1.375, 22.719], [10.255, 2.79, 22.24], [10.364, 9.774, 18.625], [3.214, 9.808, 18.681], [3.241, 1.741, 18.798], [8.514, 2.748, 24.203], [5.016, 6.626, 22.73], [2.732, 9.373, 11.95], [3.267, 9.288, 23.824], [6.776, 8.041, 22.245], [3.27, 8.035, 22.241], [3.268, 10.759, 22.433], [5.01, 5.187, 24.262], [6.153, 1.38, 15.097], [5.097, 9.336, 20.206], [1.515, 7.993, 24.189], [4.976, 4.234, 20.616], [10.293, 3.152, 20.188], [8.488, 5.656, 18.853], [8.526, 7.997, 24.202], [6.765, 5.514, 22.448], [5.306, 7.181, 15.322], [8.514, 1.382, 22.725], [1.515, 6.621, 22.723], [3.264, 3.144, 20.187], [5.009, 2.744, 24.207], [8.418, 1.548, 17.138], [5.021, 7.994, 24.2], [8.515, 5.192, 24.258], [10.265, 5.508, 22.437], [9.264, 10.447, 10.722], [6.771, 9.291, 23.83], [10.261, 4.037, 23.829], [1.517, 10.435, 24.244], [4.936, 6.804, 20.394], [10.356, 2.792, 16.568], [3.605, 0.252, 14.606], [6.931, 9.997, 18.602], [8.411, 3.534, 12.977], [10.149, 4.39, 18.462], [6.454, 3.757, 13.095], [9.804, 5.368, 12.591], [1.068, 3.305, 14.859], [2.796, 1.571, 11.89], [5.967, 6.08, 13.355], [6.204, 2.236, 18.431], [6.796, 2.928, 16.416], [8.519, 4.186, 20.321], [6.605, 8.544, 16.699], [2.696, 7.326, 18.421], [9.737, 6.877, 14.568], [5.09, 10.334, 16.836], [8.492, 6.878, 20.616], [1.521, 5.699, 18.382], [1.8, 1.271, 14.017], [4.124, 2.256, 16.297], [9.909, 2.207, 12.151], [6.535, 4.935, 19.045], [4.288, 5.374, 12.531], [8.403, 8.19, 15.328]]}, "run_times": ["melt and quench of 2 cells with the learned potential PET-MAD, 64 runs (170 atoms): 2,748 to 5,863 s each on 4 vCPUs (AMD EPYC, Intel Xeon).", "r²SCAN relaxation in VASP, 128 runs (170 atoms): 1,240 to 6,112 s each on 16 vCPUs (AMD EPYC, Intel Xeon).", "HSE06 single point in VASP, 4 runs (170 atoms): 1,778 to 3,280 s each on 16 vCPUs (AMD EPYC)."]}